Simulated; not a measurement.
{"formula": "LiLaCe2N4", "space_group": "Cmcm", "property": "effective masses", "method": {"name": "r²SCAN without spin–orbit coupling or phonons, as the bare bands' conductivity masses, averaged over each edge's carriers at 300 K", "program": "The DFT code and BoltzTraP2 26.3.1", "known_error": "We have no test on f bands, whose masses depend strongly on the functional."}, "notes": ["A carrier's mass is the harmonic mean over directions.", "The distance to the next band is the least at one k-point, among the states within 0.1 eV of the edge.", "Coordinates of k are in the reciprocal axes of the conventional cell."], "caution": "Some of these results are doubtful; see the notes after them.", "values": {"electron_mass_mₑ": 1.5, "electron_masses_by_direction_mₑ": {"along a": 1.2, "along b": 1.6, "along c": 2.1}, "electron_density_of_states_mass_mₑ": 1.4, "effective_density_of_conduction_states_at_300_K_per_cm3": 4.3e+19, "conduction_bottom_at": "zone-boundary point k = (0, 1, 0)", "distance_to_the_next_conduction_band_eV": 0.07, "hole_mass_mₑ": 1.2, "hole_masses_by_direction_mₑ": {"along a": 0.81, "along b": 1.0, "along c": 2.8}, "hole_density_of_states_mass_mₑ": 2.3, "effective_density_of_valence_states_at_300_K_per_cm3": 8.5e+19, "valence_top_at": "zone-boundary point k = (0.5, 0.5, 0)", "distance_to_the_next_valence_band_eV": 0.02}, "structure": {"cell": {"a": 3.57, "b": 11.562, "c": 11.541}, "sites": [["Li", "4c", 0, 0.162, 0.25], ["La", "4c", 0, 0.897, 0.25], ["Ce", "8f", 0, 0.368, 0.5582], ["N", "4a", 0, 0, 0], ["N", "4c", 0, 0.5519, 0.25], ["N", "8f", 0, 0.2618, 0.1118]], "relaxed_in": "r²SCAN", "starting_structure": "a calculated one from the Alexandria database"}, "ground_state": {"method": "r²SCAN", "program": "dft", "energy_above_hull_meV_per_atom": 0, "magnetic_order": "none"}, "notes_on_the_results": {"notes": ["The conduction band may be cerium's 4f, which r²SCAN misplaces.", "The remaining notes are on the crystal's structure and ground state.", "At its size, the gap in r²SCAN is typically 20 to 40% too narrow, by our tests, and can be under half the real one."]}, "run_times": {"this_property": ["r²SCAN single point with band energies, 5 runs (16 atoms, 48 k-points): from 8 s (bands at 54 k-points) to 23 s (bands at 253 k-points) on 16 vCPUs, summing to 77 s.", "r²SCAN single point with band energies (16 atoms, 48 k-points, bands at 9 k-points): 20 s on 4 vCPUs (Intel Xeon).", "BoltzTraP2, band interpolation and Boltzmann transport (16 atoms, 12 bands, 553 irreducible k-points): 29 s on 4 vCPUs (AMD EPYC).", "Together these used 24 vCPU-minutes."]}}